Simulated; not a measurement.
{"formula": "La2IrCl", "space_group": "R-3m", "property": "plasma frequency and Fermi velocity", "method": {"name": "r²SCAN+rVV10", "program": "The DFT code and BoltzTraP2 26.3.1", "known_error": "In our tests on 28 metals, its plasma frequencies missed the measured ones by 13% in the median and were mostly too high, most of all in the magnets Fe and FeSn, at 1.7 and 2.6 times the measured."}, "notes": ["BoltzTraP2 interpolated the bands from 512 irreducible k-points. The sums over the Fermi surface are at 300 K, without spin–orbit coupling. The plasma frequency is Drude's, unscreened. All electrons are taken to have one mean free path λ, which isn't calculated. Correlations that make electrons heavier are left out."], "structure": {"cell": {"a": 4.145, "c": 22.517}, "sites": [["La", "6c", 0, 0, 0.2643], ["Ir", "3a", 0, 0, 0], ["Cl", "3b", 0, 0, 0.5]], "relaxed_in": "r²SCAN+rVV10", "starting_structure": "a calculated one from the Alexandria database"}, "values": {"plasma_frequency_eV": 2.4, "rms_fermi_velocity_1e5_m_per_s": 4.42, "resistivity_times_mean_free_path_1e-16_ohm_m2": 39.7, "lowest_plasma_frequency_eV": 0.96, "highest_plasma_frequency_eV": 2.86, "resistivity_times_mean_free_path_along_best_axis_1e-16_ohm_m2": 28.5, "resistivity_times_mean_free_path_along_worst_axis_1e-16_ohm_m2": 181}, "ground_state": {"method": "r²SCAN+rVV10", "program": "dft", "energy_above_hull_meV_per_atom": 0, "magnetic_order": "none"}, "notes_on_the_results": {"notes": ["The plasma frequency is 2.86 eV in the ab plane and 0.96 along c, with a root mean square of 2.40. On their own k-mesh, these sums have 0.32 states per eV and atom at the Fermi level.", "The resistivity times λ is 28.5 × 10⁻¹⁶ Ω m² in the ab plane and 181 along c, with a harmonic mean of 39.7."]}, "run_times": {"this_property": ["r²SCAN+rVV10 single point with band energies, 2 runs (4 atoms, 400 k-points): 12 s (bands at 80 k-points) and 19 s (bands at 213 k-points) on 4 vCPUs (Intel Xeon).", "r²SCAN+rVV10 single point with band energies, 3 runs (4 atoms, 400 k-points): from 6 s (bands at 512 k-points) to 11 s (bands at 320 k-points) on 16 vCPUs (Intel Xeon), summing to 24 s.", "BoltzTraP2, band interpolation and Boltzmann transport, 3 runs (4 atoms, 2 bands): from 3 s (80 irreducible k-points) to 3 s (512 irreducible k-points) on 4 vCPUs (Intel Xeon), summing to 9 s.", "Together these used 9.1 vCPU-minutes."]}}